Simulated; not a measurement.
{"material": "amorphous SiO₂/largely crystalline HfO₂ with an oxide layer of 75% Ce and 25% Sr", "family": "dipole layers between amorphous silica and largely crystalline hafnia", "design": {"dopant": "Sr", "codopant": "Ce", "share": 75}, "added_cations_1e14_per_cm2": {"Ce": 5.44, "Sr": 1.81}, "method": "Learned potentials made this structure. NEP89 quenched the two films, and PET-MAD relaxed them, and then, with every mass set to 25 u, melted the middle of the stack at 5000 K, held it at 3200 K for 4.5 ps, cooled it to 1400 K in 9 ps and then to 100 K, and relaxed it. r²SCAN at 500 eV (PAW, Γ point, dipole correction) then relaxed it for up to 12 steps, towards 0.12 eV/Å. Atoms tagged 0 stayed where the potentials put them, and those tagged 2 moved as one body. The undoped stacks' and crystalline oxides' values were calculated beforehand in the DFT code, with the same PAW files. A threshold shift is the vacuum step of a blank, which is the same stack with a layer of HfO₂, less this stack's.", "check_against_measurements": "This method missed its check: for six elements, differences between mean shifts were 0.32 V off, where 0.25 was allowed and predicting no change gives 0.44. That supports a large change's direction, and not its size. The other quantities are unchecked. No measured shift was compared for Ce. Measured with Sr alone, in other stacks: the most negative of five caps of unknown dose (Kirsch et al., Applied Physics Letters, 2008), whose shifts were 0.25 to 0.6 V in size (Sivasubramani et al., VLSI Symposium 2007).", "limits": "There is no silicon channel, gate metal or fixed charge, and the layer was put at the interface by hand. The potentials have no explicit long-range electrostatics. PET-MAD's energies favour large dipoles more than r²SCAN's do, so it probably exaggerates differences between layers. The slab's free faces can set its gap. The melt's height is fixed by an assumed volume for each oxide, which the added thickness mostly repeats.", "note": "This is one small glass. Its step scatters from glass to glass by 0.6 to 1.2 V, depending on the layer, so only the mean of many is a prediction. A state's shares are as the DFT code divides it among the atoms, and another division would give other shares.", "zero_of_the_shifts": "The blank only adds HfO₂ to HfO₂, which should shift nothing, yet its vacuum step lies 0.26 ± 0.05 V from that of the stack with no layer, for an unknown cause. So the zero of these shifts is unsure by about that much, and those from the blank were mostly more negative than the measured ones.", "threshold_shift_of_all_cells_V": {"mean": -0.599, "standard_error": 0.063, "cells": 122, "mean_from_the_stack_with_no_layer": -0.347}, "r2SCAN": {"vacuum_step_hafnia_less_silica_eV": -0.505, "slab_gap_eV": 1.037, "highest_filled_state_shares": {"O": 0.95, "Si": 0.0, "Hf": 0.04, "Sr": 0.0, "Ce": 0.0}, "lowest_empty_state_shares": {"O": 0.03, "Si": 0.0, "Hf": 0.0, "Sr": 0.0, "Ce": 0.97}, "threshold_shift_V": -0.471, "largest_force_left_eV_per_angstrom": 7.44, "dopants": {"Ce": {"effective_coordination_number": 4.82, "oxygen_bond_angstrom": 2.213, "share_of_its_oxygens_on_Si": 0.47, "share_of_its_oxygens_on_Hf": 0.57}, "Sr": {"effective_coordination_number": 5.07, "oxygen_bond_angstrom": 2.596, "share_of_its_oxygens_on_Si": 0.36, "share_of_its_oxygens_on_Hf": 0.45}}, "Si_O_Si_bridges": 40, "oxygens_on_one_Si": 17, "O_O_bonds": 0}, "structure_from_the_learned_potentials": {"cell_angstrom": [10.5, 10.5, 29.0], "elements": "O O O O O O Si O Si Si Si O O O O O Si Si Si O O O O O O Si Si Si O O O Si O O O O Si O O O O Si O O O O Si Si O O Si Si O O Si O O O O O Si Si Si Si O O O Si O O O Si O O Hf O O Hf O Hf O O O Hf O Hf O O O O Hf O Hf Hf Hf Hf O O O O O O Hf O O O Hf O Hf O O O O Hf O O Hf Hf O O O Hf O O Hf O Hf O O O Hf Hf O O O Hf Hf O O O O Hf O O O O Sr O O Ce Ce Sr O O O O O O Ce O Ce Ce Ce O O O", "tags": "1011100110110100010100100110001000010111100100001000111100111110010101012111221222212211122121112112112221111211222212122112211221112212211122211111111111111111111111", "positions_angstrom": [[7.99, 2.619, 9.774], [5.072, 6.774, 6.304], [10.188, 2.662, 11.069], [0.555, 9.551, 13.934], [7.826, 6.677, 10.235], [7.881, 7.636, 5.967], [1.552, 8.604, 6.309], [5.512, 4.125, 9.72], [4.481, 5.305, 9.492], [4.148, 9.952, 6.142], [7.465, 10.045, 11.097], [5.16, 6.756, 9.931], [2.979, 3.093, 6.211], [2.158, 2.176, 11.89], [3.766, 5.393, 8.034], [9.77, 1.144, 8.398], [4.413, 2.364, 6.442], [1.448, 9.605, 15.278], [8.202, 1.289, 8.802], [3.353, 5.173, 10.658], [1.189, 4.68, 7.793], [5.832, 3.13, 6.134], [2.263, 9.93, 11.867], [2.469, 7.542, 7.174], [9.342, 5.638, 5.246], [1.95, 5.904, 11.104], [4.455, 10.308, 14.218], [9.357, 4.074, 5.692], [6.7, 7.83, 8.158], [0.802, 9.751, 7.173], [1.122, 6.449, 9.788], [0.252, 5.694, 8.654], [4.373, 0.968, 5.594], [9.897, 6.681, 7.653], [2.63, 5.498, 5.711], [6.404, 8.785, 10.802], [3.447, 0.871, 8.596], [3.737, 1.792, 16.423], [0.557, 9.834, 9.757], [7.006, 6.489, 12.777], [0.647, 2.395, 15.892], [7.42, 2.819, 6.414], [1.883, 1.278, 8.412], [4.18, 0.913, 12.929], [0.444, 3.66, 5.604], [4.423, 2.023, 8.031], [1.805, 4.212, 6.336], [0.62, 0.262, 8.412], [8.849, 9.609, 11.738], [3.784, 10.035, 7.734], [9.432, 7.019, 6.113], [6.34, 7.835, 6.581], [6.909, 0.808, 11.936], [9.73, 4.698, 9.397], [6.586, 7.549, 9.73], [3.478, 1.316, 20.354], [8.34, 2.939, 5.006], [7.462, 1.465, 7.348], [8.578, 1.163, 16.058], [3.794, 0.903, 10.248], [0.875, 3.134, 12.078], [8.26, 6.218, 11.777], [0.242, 3.764, 15.049], [3.541, 6.37, 6.759], [8.438, 3.956, 7.09], [7.588, 0.024, 9.527], [2.795, 9.296, 5.436], [9.087, 3.676, 10.422], [5.598, 9.187, 6.016], [5.806, 0.137, 15.115], [0.24, 7.899, 5.57], [3.018, 0.787, 11.752], [7.708, 3.063, 21.976], [8.447, 8.374, 16.191], [2.2, 6.554, 19.857], [4.041, 4.745, 16.69], [7.708, 10.064, 21.976], [3.87, 1.31, 22.473], [1.086, 4.745, 20.184], [1.204, 6.559, 23.568], [7.752, 1.312, 23.933], [10.236, 6.561, 22.174], [10.235, 3.06, 22.176], [7.457, 10.066, 16.298], [2.499, 4.809, 23.944], [1.204, 3.059, 23.568], [3.594, 8.272, 20.35], [8.842, 6.322, 18.17], [8.888, 8.287, 20.23], [7.751, 4.811, 23.931], [6.459, 3.058, 23.562], [4.762, 7.942, 16.491], [9.122, 4.81, 22.46], [2.046, 2.866, 19.923], [7.534, 2.97, 19.813], [7.722, 10.07, 19.83], [0.058, 1.309, 23.989], [1.155, 8.459, 19.476], [0.173, 3.086, 13.533], [5.312, 1.308, 23.994], [0.953, 6.278, 18.128], [3.683, 9.933, 18.375], [1.205, 10.058, 23.569], [0.058, 4.81, 23.99], [2.458, 6.563, 21.987], [6.431, 4.785, 20.125], [10.179, 1.446, 17.497], [6.376, 1.23, 19.843], [2.577, 3.31, 16.675], [10.234, 10.059, 22.177], [1.015, 3.288, 18.095], [1.597, 4.637, 15.34], [4.982, 10.059, 22.181], [6.458, 6.558, 23.562], [2.499, 1.312, 23.945], [5.311, 8.308, 23.994], [4.939, 8.255, 18.532], [9.122, 1.31, 22.461], [8.991, 3.027, 18.335], [2.457, 3.064, 21.985], [7.709, 6.563, 21.975], [4.916, 4.848, 18.734], [3.476, 3.194, 18.581], [2.499, 8.312, 23.942], [3.871, 8.309, 22.471], [9.02, 10.226, 18.179], [7.541, 6.578, 19.821], [5.312, 4.809, 23.993], [7.751, 8.311, 23.93], [8.809, 1.298, 20.403], [2.37, 10.047, 19.879], [10.151, 4.77, 18.721], [0.057, 8.308, 23.99], [4.983, 3.059, 22.181], [8.915, 4.822, 20.327], [6.459, 10.058, 23.563], [9.122, 8.309, 22.46], [6.161, 3.33, 12.953], [4.81, 8.929, 13.435], [6.167, 6.454, 18.226], [4.983, 6.558, 22.179], [3.87, 4.809, 22.472], [2.457, 10.065, 21.986], [3.656, 4.982, 20.356], [6.385, 9.915, 17.964], [2.322, 7.16, 12.008], [8.188, 2.28, 13.891], [3.593, 6.637, 18.404], [3.002, 10.096, 14.962], [5.688, 2.58, 11.306], [10.24, 8.236, 17.766], [7.536, 6.123, 15.938], [1.478, 8.089, 15.965], [4.283, 6.122, 14.165], [8.384, 4.532, 11.61], [9.671, 6.907, 12.108], [9.291, 4.36, 15.352], [1.18, 4.68, 11.807], [0.394, 8.844, 11.795], [6.113, 3.203, 18.191], [4.893, 1.35, 18.179], [3.213, 6.662, 16.018], [4.806, 7.094, 12.539], [1.087, 1.083, 19.285], [6.394, 8.341, 19.963], [0.716, 10.336, 16.587]]}, "structure_after_r2SCAN": {"cell_angstrom": [10.5, 10.5, 29.0], "elements": "O O O O O O Si O Si Si Si O O O O O Si Si Si O O O O O O Si Si Si O O O Si O O O O Si O O O O Si O O O O Si Si O O Si Si O O Si O O O O O Si Si Si Si O O O Si O O O Si O O Hf O O Hf O Hf O O O Hf O Hf O O O O Hf O Hf Hf Hf Hf O O O O O O Hf O O O Hf O Hf O O O O Hf O O Hf Hf O O O Hf O O Hf O Hf O O O Hf Hf O O O Hf Hf O O O O Hf O O O O Sr O O Ce Ce Sr O O O O O O Ce O Ce Ce Ce O O O", "tags": "1011100110110100010100100110001000010111100100001000111100111110010101012111221222212211122121112112112221111211222212122112211221112212211122211111111111111111111111", "positions_angstrom": [[7.857, 2.657, 9.645], [5.072, 6.774, 6.304], [10.074, 2.578, 10.64], [0.56, 9.317, 13.615], [7.725, 6.623, 10.166], [7.881, 7.636, 5.967], [1.552, 8.604, 6.309], [5.627, 4.262, 9.699], [4.465, 5.33, 9.5], [4.148, 9.952, 6.142], [7.44, 10.013, 11.055], [5.043, 6.835, 9.943], [2.979, 3.093, 6.211], [1.713, 1.524, 11.768], [3.766, 5.393, 8.034], [9.77, 1.144, 8.398], [4.413, 2.364, 6.442], [1.384, 8.915, 14.988], [8.202, 1.289, 8.802], [3.342, 5.07, 10.628], [1.189, 4.68, 7.793], [5.832, 3.13, 6.134], [2.62, 9.392, 11.618], [2.469, 7.542, 7.174], [9.342, 5.638, 5.246], [1.9, 5.615, 11.158], [4.205, 10.406, 14.328], [9.357, 4.074, 5.692], [6.7, 7.83, 8.158], [0.802, 9.751, 7.173], [1.103, 6.331, 9.877], [0.252, 5.694, 8.654], [4.373, 0.968, 5.594], [9.897, 6.681, 7.653], [2.63, 5.498, 5.711], [6.305, 8.811, 10.76], [3.447, 0.871, 8.596], [3.586, 0.922, 15.267], [0.588, 9.851, 9.755], [6.806, 6.493, 12.666], [0.442, 1.634, 15.262], [7.42, 2.819, 6.414], [1.883, 1.278, 8.412], [3.952, 0.854, 12.91], [0.444, 3.66, 5.604], [4.423, 2.023, 8.031], [1.805, 4.212, 6.336], [0.62, 0.262, 8.412], [8.789, 9.475, 11.681], [3.784, 10.035, 7.734], [9.432, 7.019, 6.113], [6.34, 7.835, 6.581], [6.852, 0.804, 11.838], [9.613, 4.77, 9.327], [6.515, 7.561, 9.718], [3.182, 0.48, 19.742], [8.34, 2.939, 5.006], [7.462, 1.465, 7.348], [8.623, 0.268, 15.506], [3.78, 0.858, 10.229], [0.649, 2.742, 11.823], [8.079, 6.153, 11.719], [-0.026, 3.147, 14.708], [3.541, 6.37, 6.759], [8.438, 3.956, 7.09], [7.616, -0.001, 9.499], [2.795, 9.296, 5.436], [8.946, 3.704, 10.293], [5.598, 9.187, 6.016], [5.68, 0.01, 15.232], [0.24, 7.899, 5.57], [2.968, 0.429, 11.652], [7.362, 2.165, 21.32], [8.254, 7.544, 15.527], [1.869, 5.727, 19.195], [3.842, 3.898, 15.969], [7.361, 9.166, 21.321], [3.523, 0.412, 21.817], [0.745, 3.94, 19.526], [0.857, 5.661, 22.912], [7.405, 0.414, 23.278], [9.889, 5.663, 21.519], [9.888, 2.162, 21.521], [7.419, 9.271, 15.858], [2.152, 3.911, 23.289], [0.858, 2.161, 22.913], [3.281, 7.382, 19.691], [8.556, 5.489, 17.563], [8.594, 7.379, 19.549], [7.405, 3.913, 23.276], [6.112, 2.16, 22.907], [4.461, 7.117, 15.967], [8.775, 3.912, 21.805], [1.932, 2.155, 19.255], [7.272, 2.073, 19.156], [7.421, 9.16, 19.228], [-0.289, 0.411, 23.333], [0.882, 7.587, 18.901], [-0.309, 2.753, 13.122], [4.965, 0.41, 23.338], [0.667, 5.45, 17.465], [3.448, 9.126, 17.772], [0.858, 9.16, 22.913], [-0.289, 3.912, 23.335], [2.111, 5.665, 21.331], [6.088, 3.875, 19.473], [10.092, 0.643, 16.99], [6.106, 0.353, 19.098], [2.445, 2.396, 15.891], [9.888, 9.161, 21.522], [0.881, 2.494, 17.442], [1.372, 3.958, 14.883], [4.636, 9.161, 21.526], [6.112, 5.66, 22.906], [2.152, 0.414, 23.29], [4.964, 7.41, 23.338], [4.627, 7.38, 17.981], [8.775, 0.412, 21.805], [8.789, 2.143, 17.74], [2.11, 2.166, 21.33], [7.362, 5.665, 21.32], [4.656, 3.914, 18.022], [3.322, 2.126, 17.721], [2.153, 7.414, 23.287], [3.524, 7.411, 21.816], [8.746, 9.335, 17.573], [7.237, 5.679, 19.181], [4.965, 3.911, 23.338], [7.404, 7.413, 23.275], [8.491, 0.398, 19.75], [2.052, 9.273, 19.232], [9.851, 3.906, 18.025], [-0.29, 7.41, 23.335], [4.636, 2.161, 21.526], [8.588, 3.937, 19.637], [6.112, 9.16, 22.907], [8.776, 7.411, 21.805], [6.034, 3.173, 12.917], [5.076, 9.244, 13.45], [5.863, 5.565, 17.597], [4.636, 5.66, 21.524], [3.523, 3.911, 21.817], [2.11, 9.167, 21.331], [3.29, 3.856, 19.609], [6.156, 8.92, 17.387], [2.098, 6.803, 12.203], [7.836, 1.759, 13.841], [3.31, 5.697, 17.807], [2.952, 9.205, 14.66], [5.609, 2.597, 11.195], [9.903, 7.299, 17.241], [6.965, 5.51, 15.106], [1.114, 7.3, 15.373], [4.157, 5.907, 13.631], [8.236, 4.469, 11.536], [9.541, 6.76, 12.033], [9.105, 3.737, 15.32], [1.242, 4.226, 11.68], [0.359, 8.572, 11.598], [5.941, 2.345, 17.461], [4.79, 0.427, 17.403], [2.87, 5.865, 15.437], [4.489, 7.524, 12.456], [0.788, 0.3, 18.772], [6.076, 7.416, 19.399], [0.817, 9.643, 16.346]]}, "run_times": ["melt and quench of 2 cells with the learned potential PET-MAD, 64 runs (166 atoms): 2,033 to 5,588 s each on 4 vCPUs (AMD EPYC, Intel Xeon).", "r²SCAN relaxation, 128 runs (166 atoms): 487 to 14,001 s each on 16 vCPUs (AMD EPYC, Intel Xeon).", "HSE06 single point, 4 runs (166 atoms): 531 to 1,068 s each on 16 vCPUs (AMD EPYC, Intel Xeon)."]}